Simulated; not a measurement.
{"conductor": "PtAl (B20)", "space_group": "P2_13 (198)", "shape": "a free-standing (111) film whose faces are the two unlike sides of one cut, with the upper ending in Pt that, as cut, lies 0.87 Å above the next layer, of Al", "atoms_in_the_bare_cut's_repeat": "Al24Pt24", "nominal_thickness_nm_at_r²SCAN's_lattice": 1.69, "series": ["The (111) films of PtAl (B20) whose faces are the two unlike sides of one cut, with the upper ending in Pt that, as cut, lies 0.87 Å above the next layer, of Al", "Conductors' bare films of about 1.8 nm in thickness"], "about": "The ballistic conductance counts the channels that are open along the current, with the atoms at rest. It's the most that this perfect periodic structure could pass, with ideal contacts, and isn't a resistivity: a real line conducts far less once it's longer than a mean free path, and roughness can scatter its surface's states most.", "method": "Plane-wave PAW DFT in VASP, in r²SCAN, PBEsol, RPBE and PBEsol+SOC, at 450 eV, with the datasets Al and Pt, about 15 Å of vacuum and no dipole correction. The structure is r²SCAN's, and in PBEsol and RPBE it's scaled evenly to that method's own bulk volume, without being relaxed again. PBEsol+SOC adds spin–orbit coupling to PBEsol's converged potential, without further self-consistency. The self-consistent run, which gives the work function, has a Gaussian smearing of 0.06 eV, and k-points that span 60 Å or more. In its fixed potential we took the bands and their slopes at 56 k-points in r²SCAN. Our own script then continued each level linearly across its cell of that mesh, found the chemical potential at 300 K, and averaged the number of open channels over the electrons' energies. The bulk's values are calculated likewise, along the same direction. The nominal thickness is that of a layer that holds the conductor's atoms at the bulk's mean volume for an atom. The excess energy is at 0 K, over as much of the bulk crystal as its atoms make. 1 fΩ m² is 10⁻¹⁵ Ω m², and one quantum is 77.5 µS.", "structure_found_by": "It's a flat cut through the crystal. It keeps r²SCAN's bulk lattice along its plane, in the shortest repeat. PBEsol relaxed all its atoms, both as cut and from a shaken start with no symmetry. The shaken one ended no lower, to within 13 meV, so r²SCAN then relaxed the other. Longer repeats and other packings weren't searched, so it needn't be the lowest form, and a real film might reconstruct or break up. r²SCAN's relaxation has 0.1 eV of smearing, and k-points that span 40 Å or more. With those it also tried a start with parallel moments and one with mixed signs. No moment of 0.1 μB stayed that lowers the cell by 3 meV, so the final runs start with no spin.", "tests": "Our sums gave free electrons' exact conductance within 1% in one, two and three dimensions, but they can miscount at a node or a small gap, usually upwards, unless the mesh there is very fine. Several metals' bulk conductances are within about 1% of those that a second code, our DFT code, gave by another method, and CoSi's and CuAl2's within 3%. A finer mesh moved most tested bulks' by at most about 1%. In seven films, of Cu, Ru, Mo, NiAl, MoP, CoSi and NbAs, a cutoff of 600 eV, 5 Å more vacuum, denser k-points or a finer mesh for the bands moved r²SCAN's conductance by at most 1.1%, its excess energy by 0.4% and its work function by 0.03 eV (0.7%). ", "lab_check": "The conductance hasn't been checked against measurements. The work functions missed our check, on 24 clean faces of ten elements, in films of 1.5 nm or more, against Derry, Kern and Worth's recommended values (as arXiv:1902.07811 quotes them). On average r²SCAN's were 0.28 eV (5.9%) off, PBEsol's 0.20 eV (4.2%) and RPBE's 0.41 eV (8.7%), mostly too low, where our mark was 5%. Their changes between faces were 38 to 43% off, against a mark of 35%, though about 89% had the right sign.", "results": {"r²SCAN": {"ballistic_conductance_along": {"[10-1]": {"in_quanta_of_2e2_over_h_per_nm_of_width": 4.17, "per_area_of_the_cross_section_per_fOhm_m2": 0.191, "the_bulk's_per_fOhm_m2": 0.196, "over_the_bulk's": 0.977, "quanta_with_the_chemical_potential_shifted_by_eV": {"-0.2": 4.58, "-0.1": 5.17, "+0.1": 3.98, "+0.2": 3.7}}, "[1-21]": {"in_quanta_of_2e2_over_h_per_nm_of_width": 4.21, "per_area_of_the_cross_section_per_fOhm_m2": 0.193, "the_bulk's_per_fOhm_m2": 0.2, "over_the_bulk's": 0.963, "quanta_with_the_chemical_potential_shifted_by_eV": {"-0.2": 4.69, "-0.1": 5.24, "+0.1": 4.02, "+0.2": 3.69}}}, "density_of_states_at_the_chemical_potential_per_eV_and_atom_of_the_conductor": 0.266, "the_bulk's_density_of_states": 0.136, "mean_of_the_two_faces'_work_functions_eV": 4.73, "excess_energy_eV_per_atom": 0.22, "excess_energy_per_nominal_surface_J_m2": 2.05}, "PBEsol": {"lengths_scaled_by": 0.9981, "ballistic_conductance_along": {"[10-1]": {"in_quanta_of_2e2_over_h_per_nm_of_width": 4.18, "per_area_of_the_cross_section_per_fOhm_m2": 0.192, "the_bulk's_per_fOhm_m2": 0.203, "over_the_bulk's": 0.949, "quanta_with_the_chemical_potential_shifted_by_eV": {"-0.2": 4.42, "-0.1": 5.13, "+0.1": 4.01, "+0.2": 3.77}}, "[1-21]": {"in_quanta_of_2e2_over_h_per_nm_of_width": 4.22, "per_area_of_the_cross_section_per_fOhm_m2": 0.194, "the_bulk's_per_fOhm_m2": 0.207, "over_the_bulk's": 0.937, "quanta_with_the_chemical_potential_shifted_by_eV": {"-0.2": 4.55, "-0.1": 5.24, "+0.1": 4.05, "+0.2": 3.77}}}, "density_of_states_at_the_chemical_potential_per_eV_and_atom_of_the_conductor": 0.281, "the_bulk's_density_of_states": 0.149, "mean_of_the_two_faces'_work_functions_eV": 4.75, "excess_energy_eV_per_atom": 0.228, "excess_energy_per_nominal_surface_J_m2": 2.13}, "RPBE": {"lengths_scaled_by": 1.0133, "ballistic_conductance_along": {"[10-1]": {"in_quanta_of_2e2_over_h_per_nm_of_width": 4.41, "per_area_of_the_cross_section_per_fOhm_m2": 0.199, "the_bulk's_per_fOhm_m2": 0.226, "over_the_bulk's": 0.882, "quanta_with_the_chemical_potential_shifted_by_eV": {"-0.2": 4.27, "-0.1": 5.14, "+0.1": 4.12, "+0.2": 4.03}}, "[1-21]": {"in_quanta_of_2e2_over_h_per_nm_of_width": 4.48, "per_area_of_the_cross_section_per_fOhm_m2": 0.203, "the_bulk's_per_fOhm_m2": 0.231, "over_the_bulk's": 0.877, "quanta_with_the_chemical_potential_shifted_by_eV": {"-0.2": 4.41, "-0.1": 5.29, "+0.1": 4.14, "+0.2": 4.0}}}, "density_of_states_at_the_chemical_potential_per_eV_and_atom_of_the_conductor": 0.308, "the_bulk's_density_of_states": 0.185, "mean_of_the_two_faces'_work_functions_eV": 4.56, "excess_energy_eV_per_atom": 0.183, "excess_energy_per_nominal_surface_J_m2": 1.67}, "PBEsol+SOC": {"lengths_scaled_by": 0.9981, "ballistic_conductance_along": {"[10-1]": {"in_quanta_of_2e2_over_h_per_nm_of_width": 3.85, "per_area_of_the_cross_section_per_fOhm_m2": 0.177, "the_bulk's_per_fOhm_m2": 0.199, "over_the_bulk's": 0.888, "quanta_with_the_chemical_potential_shifted_by_eV": {"-0.2": 4.08, "-0.1": 4.37, "+0.1": 3.94, "+0.2": 3.35}}, "[1-21]": {"in_quanta_of_2e2_over_h_per_nm_of_width": 3.92, "per_area_of_the_cross_section_per_fOhm_m2": 0.18, "the_bulk's_per_fOhm_m2": 0.201, "over_the_bulk's": 0.895, "quanta_with_the_chemical_potential_shifted_by_eV": {"-0.2": 4.15, "-0.1": 4.43, "+0.1": 3.94, "+0.2": 3.3}}}, "density_of_states_at_the_chemical_potential_per_eV_and_atom_of_the_conductor": 0.271, "the_bulk's_density_of_states": 0.167}}, "agreement_on_the_conductance_per_area": {"[10-1]": {"range_across_methods_as_percent_of_their_mean": 12, "it_is": "within 3% of the bulk's in at least one method"}, "[1-21]": {"range_across_methods_as_percent_of_their_mean": 12, "it_is": "below the bulk's in every method"}}, "inside_the_film": {"about": "In r²SCAN. The shares of the conductance along [10-1] weigh each state by its projections on the atoms' spheres, which favour d orbitals.", "layers": 24, "spacings_of_the_top_layers_in_the_bulk_and_here_A": [[0.87, 0.609], [0.875, 0.817], [0.88, 0.956]], "percent_of_the_conductance_by_layer_from_the_top": [["Pt", 6.2], ["Al3", 3.4], ["Pt3", 16.0], ["Al", 0.7], ["Pt", 5.7], ["Al3", 2.1], ["Pt3", 11.6], ["Al", 0.4], ["Pt", 3.5], ["Al3", 1.2], ["Pt3", 7.9], ["Al", 0.3], ["Pt", 2.3], ["Al3", 1.0], ["Pt3", 7.0], ["Al", 0.2], ["Pt", 2.6], ["Al3", 1.0], ["Pt3", 9.3], ["Al", 0.6], ["Pt", 2.5], ["Al3", 1.9], ["Pt3", 11.3], ["Al", 1.2]]}, "structure_in_r²SCAN": {"repeat_A": [[6.8977, 0.0, 0.0], [3.4488, 5.9736, 0.0]], "currents'_directions": {"[10-1]": [1.0, 0.0, 0.0], "[1-21]": [0.0, -1.0, 0.0]}, "atoms_A": [["Al", 6.898, 3.982, 7.74], ["Pt", 5.156, 2.237, 8.452], ["Pt", 2.808, 0.39, 8.452], ["Pt", 2.383, 3.347, 8.452], ["Al", 8.632, 5.717, 9.139], ["Al", 7.532, 1.613, 9.139], ["Al", 4.529, 4.617, 9.139], ["Pt", 6.898, 3.982, 10.263], ["Al", 3.449, 1.991, 10.338], ["Pt", 1.7, 0.251, 11.177], ["Pt", 2.816, 4.376, 11.177], ["Pt", 5.831, 1.347, 11.177], ["Al", 5.149, 3.739, 12.087], ["Al", 7.561, 5.619, 12.087], ["Al", 7.983, 2.589, 12.087], ["Pt", 3.449, 1.991, 12.946], ["Al", 0.0, 0.0, 13.137], ["Pt", 8.625, 4.232, 13.998], ["Pt", 6.25, 2.362, 13.998], ["Pt", 5.818, 5.353, 13.998], ["Al", 1.722, 1.749, 14.897], ["Al", 4.102, 3.608, 14.897], ["Al", 4.522, 0.617, 14.897], ["Pt", 0.0, 0.0, 15.766], ["Al", 6.898, 3.982, 15.943], ["Pt", 5.169, 2.236, 16.825], ["Pt", 2.801, 0.379, 16.825], ["Pt", 2.377, 3.359, 16.825], ["Al", 8.621, 5.725, 17.706], ["Al", 7.545, 1.618, 17.706], ["Al", 4.526, 4.603, 17.706], ["Pt", 6.898, 3.982, 18.574], ["Al", 3.449, 1.991, 18.782], ["Pt", 1.724, 0.255, 19.639], ["Pt", 2.808, 4.353, 19.639], ["Pt", 5.815, 1.365, 19.639], ["Al", 5.193, 3.743, 20.527], ["Al", 7.543, 5.578, 20.527], ["Al", 7.957, 2.626, 20.527], ["Pt", 3.449, 1.991, 21.4], ["Al", 0.0, 0.0, 21.523], ["Pt", 8.604, 4.13, 22.479], ["Pt", 6.172, 2.431, 22.479], ["Pt", 5.917, 5.386, 22.479], ["Al", 1.629, 1.725, 23.296], ["Al", 4.128, 3.7, 23.296], ["Al", 4.59, 0.549, 23.296], ["Pt", 0.0, 0.0, 23.905]]}, "run_times": ["r²SCAN relaxation of a bulk crystal, in VASP, 2 runs (8 atoms): 48 to 188 s each on 16 vCPUs (AMD EPYC).", "r²SCAN bands of a bulk crystal, in VASP (8 atoms): 1,477 s on 32 vCPUs (AMD EPYC).", "PBEsol relaxation of a bulk crystal, in VASP, 2 runs (8 atoms): 23 to 57 s each on 16 vCPUs (AMD EPYC, Intel Xeon).", "PBEsol bands of a bulk crystal, in VASP (8 atoms): 867 s on 32 vCPUs (Intel Xeon).", "RPBE relaxation of a bulk crystal, in VASP, 2 runs (8 atoms): 16 to 48 s each on 16 vCPUs (Intel Xeon).", "RPBE bands of a bulk crystal, in VASP (8 atoms): 452 s on 32 vCPUs (AMD EPYC).", "PBEsol bands with spin–orbit coupling of a bulk crystal, in VASP (8 atoms): 1,218 s on 32 vCPUs (Intel Xeon).", "PBEsol relaxation of a film, in VASP, 2 runs (48 atoms): 2,113 to 3,637 s each on 32 vCPUs (Intel Xeon).", "r²SCAN relaxation of a film, in VASP (48 atoms): 2,723 s on 32 vCPUs (Intel Xeon).", "r²SCAN single point of a film, in VASP, 2 runs (48 atoms): 1,809 to 7,236 s each on 32 vCPUs (AMD EPYC, Intel Xeon).", "r²SCAN bands of a film, in VASP (48 atoms): 6,660 s on 32 vCPUs (AMD EPYC).", "r²SCAN single point of a bulk crystal, in VASP (8 atoms): 364 s on 16 vCPUs (AMD EPYC).", "PBEsol bands of a film, in VASP (48 atoms): 2,588 s on 32 vCPUs (Intel Xeon).", "PBEsol single point of a bulk crystal, in VASP (8 atoms): 191 s on 16 vCPUs (AMD EPYC).", "RPBE bands of a film, in VASP (48 atoms): 1,990 s on 32 vCPUs (AMD EPYC).", "RPBE single point of a bulk crystal, in VASP (8 atoms): 112 s on 16 vCPUs (AMD EPYC).", "PBEsol bands with spin–orbit coupling of a film, in VASP (48 atoms): 11,732 s on 32 vCPUs (AMD EPYC)."]}